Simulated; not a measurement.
{"formula": "Cu2InGaS4", "space_group": "I-42m", "property": "Seebeck coefficient against doping and temperature", "of": {"carriers": "holes"}, "method": {"name": "Boltzmann equation at a constant relaxation time, on HSE06's bands with spin–orbit coupling, as our own script fitted them to its levels and r²SCAN's", "program": "The DFT code and BoltzTraP2 26.3.1", "known_error": "In our tests on 16 doped crystals with gaps under 1 eV in r²SCAN, it missed 66 measured coefficients by 20 μV/K in the median, and nine in ten by under 70."}, "notes": ["BoltzTraP2 interpolated the bands from 220 k-points that symmetry leaves distinct, and misses further points near the edges by about 1 meV.", "Each mass is that of one parabolic band with as many holes and the same conductivity or Seebeck coefficient.", "The values without an axis are for grains of all orientations side by side.", "While one sign of carrier conducts, the coefficient depends on how the relaxation time changes with energy, and not on its length. The second set of values has scattering in proportion to the density of states, which in doped crystals missed measurements by more, nearly always falling short, and sometimes had the wrong sign.", "Doping only moves the Fermi level in the static crystal's bands, which is crude at 10²¹ per cm³. Phonon drag and polarons are left out, and whether the crystal can be so doped or so heated isn't calculated.", "The remaining notes are on the crystal's structure and ground state.", "r²SCAN puts Cu's and Ag's filled d levels too high, so such a compound's gap is typically 0.6 to 1.1 eV too narrow, and can close."], "caution": "Some of these results are doubtful; see the notes after them.", "structure": {"cell": {"a": 5.427, "c": 10.775}, "sites": [["Cu", "4d", 0, 0.5, 0.25], ["In", "2a", 0, 0, 0], ["Ga", "2b", 0, 0, 0.5], ["S", "8i", 0.2346, 0.2346, 0.3672]], "relaxed_in": "r²SCAN", "starting_structure": "a calculated one from the Alexandria database"}, "values": {"net_doping_per_cm3": [1e+18, 1e+19, 1e+20, 1e+21], "seebeck_coefficient_microvolt_per_K": {"300 K": [566, 370, 193, 67], "600 K": [679, 481, 288, 122], "900 K": [739, 541, 345, 165]}, "seebeck_coefficient_with_scattering_by_density_of_states_microvolt_per_K": {"300 K": [467, 276, 121, 38], "600 K": [595, 398, 213, 73], "900 K": [651, 464, 271, 104]}, "seebeck_coefficient_by_axis_microvolt_per_K": {"a": {"300 K": [561, 366, 188, 68], "600 K": [676, 479, 287, 125], "900 K": [741, 543, 348, 170]}, "c": {"300 K": [576, 380, 203, 65], "600 K": [683, 485, 291, 116], "900 K": [734, 537, 340, 154]}}, "conductivity_over_relaxation_time_1e18_per_ohm_m_s": {"300 K": [0.034, 0.34, 3.3, 32], "600 K": [0.032, 0.32, 3.2, 30], "900 K": [0.03, 0.3, 3.0, 29]}, "conductivity_over_relaxation_time_by_axis_1e18_per_ohm_m_s": {"a": {"300 K": [0.036, 0.36, 3.5, 32], "600 K": [0.033, 0.33, 3.3, 31], "900 K": [0.031, 0.31, 3.1, 29]}, "c": {"300 K": [0.03, 0.3, 3.1, 32], "600 K": [0.031, 0.31, 3.1, 30], "900 K": [0.029, 0.29, 2.9, 27]}}, "undoped_seebeck_coefficient_microvolt_per_K": {"900 K": -468}, "undoped_seebeck_coefficient_with_scattering_by_density_of_states_microvolt_per_K": {"900 K": -782}, "undoped_seebeck_coefficient_by_axis_microvolt_per_K": {"a": {"900 K": -470}, "c": {"900 K": -463}}, "undoped_conductivity_over_relaxation_time_1e18_per_ohm_m_s": {"900 K": 0.001}, "undoped_conductivity_over_relaxation_time_by_axis_1e18_per_ohm_m_s": {"a": {"900 K": 0.001}, "c": {"900 K": 0.00095}}, "undoped_carriers_of_each_sign_per_cm3": {"900 K": 6300000000000000.0}, "fermi_level_below_the_valence_band_top_eV": {"300 K": [-0.09, -0.03, 0.04, 0.19], "600 K": [-0.26, -0.14, -0.01, 0.17], "900 K": [-0.45, -0.27, -0.09, 0.14]}, "conductivity_mass_in_electron_masses": {"300 K": [0.82, 0.82, 0.84, 0.89], "600 K": [0.87, 0.87, 0.88, 0.93], "900 K": [0.93, 0.93, 0.93, 0.99]}, "seebeck_mass_in_electron_masses": {"300 K": [1.8, 1.8, 1.9, 2.3], "600 K": [2.1, 2.1, 2.1, 2.3], "900 K": [2.2, 2.2, 2.3, 2.3]}, "highest_power_factor_over_relaxation_time_1e10_W_per_m_K2_s": {"300 K": 16, "600 K": 45, "900 K": 78}, "doping_at_that_power_factor_per_cm3": {"300 K": 4e+20, "600 K": 9e+20, "900 K": 1e+21}, "seebeck_coefficient_at_that_power_factor_microvolt_per_K": {"300 K": 106, "600 K": 129, "900 K": 165}, "gap_of_these_bands_eV": 1.42}, "ground_state": {"method": "r²SCAN", "program": "dft", "energy_above_hull_meV_per_atom": 3, "magnetic_order": "none"}, "notes_on_the_results": {"notes": ["The bands are r²SCAN's, corrected by a fit to HSE06's own levels at 47 k-points. Near the edges the fit misses a point that is left out of it by about 3 meV, on average.", "The bands have a gap of 1.42 eV, against a gap of 0.57 eV in r²SCAN with spin–orbit coupling.", "Within 0.3 eV of their top, the valence bands have maxima at Γ (one valley), at Γ (one valley, 0.02 eV lower) and at Γ (one valley, 0.10 eV lower).", "At 900 K and light doping, the undoped crystal's own electrons and holes shrink the second set's values, which then hang on the gap.", "The undoped values hang on the gap, and the coefficient above all on the assumption that electrons and holes have the same relaxation time. At 900 K they hold only for a perfect crystal, since a real one's defects can outnumber so few carriers. At 900 K the coefficient can be tens of μV/K off, since the sums count no state over 18 kT from the Fermi level. At 300 and 600 K the gap is too wide for the sums to give them.", "The highest power factor is sought among the dopings of 10¹⁷ to 10²¹ per cm³ that give the coefficient the carriers' own sign, and leave the Fermi level within 0.5 eV of the gap. At 900 K it is still rising at one of those limits."]}, "run_times": {"this_property": ["r²SCAN+SOC single point with band energies, 5 runs (8 atoms, 147 k-points): from 11 s (bands at 30 k-points) to 22 s (bands at 76 k-points) on 16 vCPUs (AMD EPYC), summing to 79 s.", "r²SCAN+SOC single point with band energies, 2 runs (8 atoms, 147 k-points): 19 s (bands at 6 k-points) and 26 s (bands at 5 k-points) on 4 vCPUs (AMD EPYC).", "Gaussian-process model of a hybrid's correction to the bands, 3 runs: 1 to 2 s each on 4 vCPUs (Intel Xeon), summing to 4 s.", "HSE06+SOC single point with band energies, 2 runs (8 atoms, 3×3×3 k-mesh, light settings): 79 s (bands at 18 k-points) and 93 s (bands at 23 k-points) on 16 vCPUs (AMD EPYC).", "BoltzTraP2, band interpolation and Boltzmann transport (8 atoms, 10 bands, 220 irreducible k-points): 10 s on 4 vCPUs (Intel Xeon).", "BoltzTraP2, band interpolation and search for valleys (8 atoms, 10 bands, 220 irreducible k-points): 14 s on 4 vCPUs (Intel Xeon).", "Together these used 72 vCPU-minutes."]}}